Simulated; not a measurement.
{"material": "amorphous Lu₂O₃ on monolayer WSe₂", "family": "amorphous insulators on monolayer channels", "design": {"channel": "WSe2", "host": "Lu", "guest": null, "share": 0.2, "nitrogen": 0}, "what": "one periodic stack of amorphous Lu₂O₃ and monolayer WSe₂, with two interfaces", "formula": "Lu48W12H8O76Se24", "method": "A stack is periodic, with one perfect trigonal prismatic sheet of 12 formula units between the two faces of a film of the insulator. The film was melted and quenched alone by the learned potential PET-MAD, with every mass set to 25 u, and four hydrogens on each face, which extra anions balance (two H₂O in an oxide). Restraints kept it within 21 Å, the anions apart, and each hydrogen on an anion near its face. That potential, with D3's dispersion, laid the sheet on the film and set the stack's height. Then r²SCAN+rVV10 relaxed its atoms for up to about eight steps at Γ, and r²SCAN at one other k-point lined up the sheet and the film's middle by the potentials at their atoms. The insulator's edges are medians over 6 cells of the glass alone, which PET-MAD quenched and r²SCAN relaxed. They are from PBE0 with 1/ε∞ of exact exchange, in one snapshot of PET-MAD's zero-point and 300 K vibrations. The sheet is cut from the 2H crystal, as r²SCAN+rVV10 relaxes that. Its edges are the free sheet's in HSE06, each moved as spin–orbit coupling moves r²SCAN's. The code is our DFT code, but for the crystal, the spin–orbit shifts and the glass's ε∞, which are VASP's.", "check_against_measurements": {"summary": "This method failed its check, against 20 barriers for holes by photoemission on MoS₂ and WS₂ of one or more layers. A change of insulator was 1.31 eV off (root mean square), where 0.5 was allowed and predicting no change gives 1.28. The values were 1.0 eV off, and the worst, one each of TiO₂ and ZnO, 2.5 eV. Three changes of channel on silica were 0.95 eV off, against 0.57. Six conduction edges by internal photoemission were from 0.4 eV too low to 1.4 eV too high. These figures are from before hydrogen was tethered to the anions in the melt. The channel's gap, which the barrier for electrons subtracts, is unchecked, as are the density, the permittivity and the bonds.", "properties": {}}, "caveats": ["The barriers rest on the dipoles of the film's faces, which the potential and the assumed amount of hydrogen set, and the standard errors leave that out. The potential feels no long-range field, and nothing keeps a film unpolarised. So a stack's barriers are for the film's middle, between faces whose own can differ by 2 eV. An insulator that is grown on a sheet may meet it quite differently, and its screening of the sheet's gap isn't included.", "A stack has a gap if r²SCAN gives it over 0.3 eV at its one k-point. The others are averaged in, and the mean is unsound if they are the majority.", "By our own rule, a cell is partly crystallised if its cations' strongest Bragg peak is over half a perfect crystal's. Glassy ones have 0.15 to 0.4 of it, and some lie between.", "The hybrid's gaps of these glasses can miss those of real films by about 2 eV either way. Silica's is 9.9 eV against a measured 8.9 (Afanas'ev and Stesmans, 2000).", "The quick quench leaves defects in some films, such as molecules of water, or silicon with under four anions."], "this_stack": {"electron_barrier_ev": 2.668, "hole_barrier_ev": 1.064, "r2scan_gap_at_one_k_point_ev": 1.423}, "mean_of_all_stacks": {"electron_barrier_ev": 2.285, "hole_barrier_ev": 1.447, "percent_with_a_gap": 100.0}, "partly_crystallised": false, "strongest_bragg_peak_of_the_cations": 0.474, "closest_pair_across_without_hydrogen": {"atoms": "Se–O", "angstrom": 2.84}, "hydrogens_on_no_anion": 0, "oxygens_with_two_or_more_hydrogens": 0, "quench_ps": 14.7, "structure_from_learned_potential": {"lattice_angstrom": [[11.424, 0.0, 0.0], [-5.712, 9.894, 0.0], [0.0, 0.0, 23.176]], "sites_fractional": [["W", 0.1756, 0.6529, 0.0782], ["Se", 0.8422, 0.3191, 0.0071], ["Se", 0.8419, 0.3197, 0.15], ["W", 0.3422, 0.9875, 0.0781], ["Se", 0.0065, 0.6528, 0.0069], ["Se", 0.0059, 0.6518, 0.1483], ["W", 0.1752, 0.1548, 0.0789], ["Se", 0.8394, 0.8213, 0.0073], ["Se", 0.8431, 0.8219, 0.1522], ["W", 0.3396, 0.4854, 0.0806], ["Se", 0.0089, 0.1541, 0.0072], ["Se", 0.0098, 0.1548, 0.1517], ["W", 0.5103, 0.8226, 0.0795], ["Se", 0.176, 0.4864, 0.0068], ["Se", 0.1734, 0.4883, 0.1517], ["W", 0.508, 0.3211, 0.0796], ["Se", 0.1749, 0.9877, 0.0063], ["Se", 0.1735, 0.9855, 0.1485], ["W", 0.6771, 0.6551, 0.0806], ["Se", 0.3421, 0.3218, 0.0076], ["Se", 0.3412, 0.3193, 0.1517], ["W", 0.8432, 0.9885, 0.08], ["Se", 0.5088, 0.6527, 0.0112], ["Se", 0.5081, 0.6548, 0.1519], ["W", 0.6754, 0.1532, 0.079], ["Se", 0.3431, 0.8204, 0.0071], ["Se", 0.3426, 0.8212, 0.1491], ["W", 0.8386, 0.4847, 0.0785], ["Se", 0.5095, 0.1552, 0.0072], ["Se", 0.5081, 0.1536, 0.1507], ["W", 0.006, 0.8211, 0.0779], ["Se", 0.6735, 0.4878, 0.0077], ["Se", 0.6748, 0.4869, 0.1513], ["W", 0.0097, 0.3205, 0.0792], ["Se", 0.6779, 0.9878, 0.0078], ["Se", 0.6753, 0.9875, 0.1516], ["Lu", 0.7421, 0.898, 0.3127], ["Lu", 0.8894, 0.5905, 0.8759], ["O", 0.6826, 0.4997, 0.8649], ["O", 0.4145, 0.2787, 0.6027], ["O", 0.2696, 0.0374, 0.2746], ["O", 0.9737, 0.4785, 0.5566], ["O", 0.1975, 0.8626, 0.3817], ["O", 0.1938, 0.3309, 0.8435], ["O", 0.8695, 0.6599, 0.5779], ["O", 0.5674, 0.5752, 0.5237], ["Lu", 0.3124, 0.9032, 0.5003], ["O", 0.8199, 0.2517, 0.6301], ["O", 0.6827, 0.3665, 0.5408], ["O", 0.8648, 0.2538, 0.7587], ["O", 0.3543, 0.7808, 0.4356], ["Lu", 0.2022, 0.2735, 0.6058], ["O", 0.8163, 0.1814, 0.472], ["O", 0.6654, 0.6543, 0.3363], ["Lu", 0.8566, 0.0537, 0.6142], ["O", 0.7853, 0.1078, 0.292], ["Lu", 0.8599, 0.6775, 0.7194], ["O", 0.2496, 0.0515, 0.5135], ["Lu", 0.161, 0.1569, 0.4684], ["O", 0.472, 0.6654, 0.7658], ["Lu", 0.4773, 0.1843, 0.3885], ["Lu", 0.6907, 0.3669, 0.7965], ["Lu", 0.4862, 0.3667, 0.517], ["O", 0.9842, 0.5572, 0.6748], ["O", 0.0094, 0.1784, 0.5445], ["Lu", 0.8122, 0.9832, 0.4864], ["Lu", 0.388, 0.6344, 0.4871], ["Lu", 0.503, 0.3701, 0.6828], ["O", 0.4674, 0.6481, 0.8798], ["O", 0.0658, 0.255, 0.4157], ["O", 0.8401, 0.8857, 0.5619], ["Lu", 0.7738, 0.4706, 0.37], ["Lu", 0.8041, 0.4427, 0.6223], ["O", 0.4616, 0.0252, 0.5656], ["Lu", 0.4966, 0.8835, 0.6164], ["Lu", 0.0079, 0.352, 0.8277], ["O", 0.589, 0.1452, 0.7885], ["Lu", 0.6324, 0.6401, 0.4296], ["O", 0.7141, 0.2585, 0.3703], ["O", 0.0122, 0.3629, 0.3104], ["O", 0.3064, 0.0996, 0.8275], ["O", 0.4965, 0.3804, 0.7782], ["Lu", 0.3373, 0.5677, 0.6913], ["O", 0.5085, 0.0689, 0.4552], ["O", 0.2774, 0.7176, 0.6811], ["Lu", 0.6608, 0.811, 0.722], ["Lu", 0.4849, 0.4552, 0.3308], ["O", 0.555, 0.3213, 0.3108], ["O", 0.6047, 0.8, 0.4635], ["Lu", 0.1506, 0.6452, 0.6022], ["O", 0.5715, 0.4047, 0.4224], ["O", 0.1846, 0.516, 0.4577], ["Lu", 0.6845, 0.1528, 0.703], ["O", 0.2053, 0.6154, 0.3354], ["Lu", 0.6974, 0.6927, 0.5942], ["O", 0.7698, 0.9884, 0.3937], ["Lu", 0.6511, 0.1589, 0.5251], ["Lu", 0.6564, 0.1937, 0.2853], ["Lu", 0.3894, 0.0301, 0.7593], ["O", 0.9859, 0.9518, 0.4621], ["Lu", 0.0318, 0.8773, 0.5469], ["O", 0.2792, 0.1668, 0.3943], ["O", 0.5286, 0.9667, 0.8905], ["O", 0.3167, 0.3701, 0.6962], ["Lu", 0.5538, 0.9245, 0.4061], ["O", 0.5297, 0.8317, 0.3253], ["Lu", 0.9949, 0.8289, 0.3899], ["O", 0.0816, 0.5775, 0.8575], ["O", 0.29, 0.833, 0.8026], ["Lu", 0.0382, 0.5643, 0.2794], ["O", 0.9554, 0.8081, 0.8739], ["O", 0.4686, 0.022, 0.6777], ["O", 0.1858, 0.8465, 0.5923], ["Lu", 0.5652, 0.5681, 0.8231], ["Lu", 0.0589, 0.0023, 0.6975], ["O", 0.6705, 0.3345, 0.6994], ["Lu", 0.1732, 0.1285, 0.3171], ["O", 0.8149, 0.3399, 0.8625], ["O", 0.4153, 0.53, 0.4043], ["Lu", 0.3223, 0.0569, 0.6154], ["O", 0.5343, 0.7064, 0.6457], ["Lu", 0.8685, 0.2052, 0.3786], ["O", 0.9701, 0.6375, 0.3447], ["O", 0.6725, 0.9245, 0.8057], ["O", 0.6838, 0.5559, 0.6635], ["Lu", 0.326, 0.8433, 0.3199], ["O", 0.2916, 0.1172, 0.7089], ["O", 0.2756, 0.3457, 0.3063], ["Lu", 0.0126, 0.3498, 0.4989], ["Lu", 0.21, 0.4388, 0.3701], ["O", 0.178, 0.7686, 0.2513], ["O", 0.89, 0.5617, 0.7854], ["O", 0.1777, 0.4552, 0.6233], ["Lu", 0.4579, 0.7993, 0.8289], ["O", 0.8219, 0.6505, 0.4329], ["O", 0.1231, 0.0473, 0.6109], ["O", 0.6866, 0.9777, 0.6745], ["O", 0.8122, 0.4256, 0.2722], ["O", 0.8513, 0.8519, 0.6791], ["O", 0.0722, 0.8262, 0.7389], ["O", 0.9245, 0.4577, 0.4326], ["O", 0.904, 0.1308, 0.8654], ["O", 0.6809, 0.9971, 0.5576], ["O", 0.7472, 0.7262, 0.7835], ["O", 0.0761, 0.7431, 0.4867], ["Lu", 0.1328, 0.9088, 0.8254], ["Lu", 0.8729, 0.5552, 0.501], ["O", 0.0502, 0.0336, 0.7911], ["Lu", 0.006, 0.3514, 0.6842], ["O", 0.9718, 0.9568, 0.3271], ["Lu", 0.2723, 0.2415, 0.7809], ["O", 0.491, 0.0419, 0.3326], ["Lu", 0.1259, 0.6511, 0.416], ["Lu", 0.1259, 0.658, 0.7489], ["O", 0.1394, 0.4758, 0.7532], ["O", 0.3454, 0.7367, 0.5545], ["O", 0.0258, 0.1744, 0.6744], ["O", 0.2861, 0.3405, 0.5177], ["Lu", 0.7178, 0.1206, 0.8502], ["Lu", 0.8692, 0.9374, 0.8386], ["H", 0.7635, 0.4573, 0.2488], ["H", 0.3426, 0.0897, 0.2484], ["H", 0.9703, 0.2881, 0.2833], ["H", 0.1631, 0.8446, 0.2462], ["H", 0.1707, 0.2755, 0.8777], ["H", 0.4723, 0.6474, 0.9215], ["H", 0.4707, 0.9919, 0.9104], ["H", 0.1557, 0.6118, 0.8843]]}, "structure_after_r2scan": {"lattice_angstrom": [[11.424, 0.0, 0.0], [-5.712, 9.894, 0.0], [0.0, 0.0, 23.176]], "sites_fractional": [["W", 0.157, 0.5872, 0.0758], ["Se", 0.8207, 0.2512, 0.0036], ["Se", 0.8225, 0.2546, 0.1492], ["W", 0.3219, 0.9194, 0.0766], ["Se", 0.9868, 0.5856, 0.0041], ["Se", 0.9865, 0.5847, 0.146], ["W", 0.1567, 0.0898, 0.0754], ["Se", 0.8194, 0.7526, 0.0045], ["Se", 0.8244, 0.754, 0.1498], ["W", 0.3201, 0.4185, 0.0778], ["Se", 0.9879, 0.0869, 0.0043], ["Se", 0.9904, 0.0886, 0.1488], ["W", 0.4894, 0.7542, 0.0775], ["Se", 0.1556, 0.4195, 0.0041], ["Se", 0.1542, 0.421, 0.1493], ["W", 0.4872, 0.2547, 0.0778], ["Se", 0.1569, 0.9216, 0.0033], ["Se", 0.1549, 0.9237, 0.1454], ["W", 0.657, 0.5869, 0.078], ["Se", 0.3236, 0.2559, 0.0041], ["Se", 0.3202, 0.2531, 0.1501], ["W", 0.8228, 0.9197, 0.0774], ["Se", 0.489, 0.5843, 0.0077], ["Se", 0.4885, 0.5865, 0.15], ["W", 0.6571, 0.0872, 0.0773], ["Se", 0.3241, 0.7545, 0.004], ["Se", 0.322, 0.7531, 0.1487], ["W", 0.8186, 0.4163, 0.0757], ["Se", 0.4895, 0.0895, 0.0065], ["Se", 0.4888, 0.0867, 0.1496], ["W", 0.988, 0.7549, 0.0754], ["Se", 0.6527, 0.4191, 0.0046], ["Se", 0.6553, 0.4193, 0.1492], ["W", 0.988, 0.2542, 0.0764], ["Se", 0.657, 0.9203, 0.0054], ["Se", 0.6564, 0.9202, 0.1498], ["Lu", 0.7879, 0.97, 0.3137], ["Lu", 0.9016, 0.6152, 0.8754], ["O", 0.6945, 0.5236, 0.8688], ["O", 0.4188, 0.2955, 0.605], ["O", 0.2665, 0.0444, 0.2727], ["O", 0.9842, 0.5066, 0.5574], ["O", 0.2135, 0.9072, 0.3904], ["O", 0.1942, 0.3431, 0.8457], ["O", 0.8705, 0.6753, 0.5765], ["O", 0.5618, 0.5843, 0.5164], ["Lu", 0.3275, 0.928, 0.4986], ["O", 0.8339, 0.2774, 0.6338], ["O", 0.687, 0.3841, 0.5427], ["O", 0.8755, 0.2706, 0.7624], ["O", 0.3545, 0.7907, 0.4396], ["Lu", 0.2122, 0.2914, 0.6068], ["O", 0.8365, 0.2157, 0.4817], ["O", 0.6479, 0.5715, 0.335], ["Lu", 0.8666, 0.0651, 0.616], ["O", 0.802, 0.1531, 0.2878], ["Lu", 0.8737, 0.6992, 0.717], ["O", 0.3304, 0.1332, 0.4934], ["Lu", 0.1724, 0.1865, 0.4649], ["O", 0.483, 0.6857, 0.7664], ["Lu", 0.4565, 0.1664, 0.3974], ["Lu", 0.7007, 0.3894, 0.798], ["Lu", 0.4814, 0.3659, 0.5144], ["O", 0.9929, 0.5926, 0.6752], ["O", 0.0202, 0.1942, 0.55], ["Lu", 0.8133, 0.0039, 0.4866], ["Lu", 0.3908, 0.6407, 0.4903], ["Lu", 0.5139, 0.3927, 0.684], ["O", 0.4956, 0.686, 0.8822], ["O", 0.0709, 0.2799, 0.417], ["O", 0.8361, 0.8959, 0.5626], ["Lu", 0.7633, 0.4912, 0.3718], ["Lu", 0.8136, 0.4628, 0.6232], ["O", 0.4697, 0.0425, 0.567], ["Lu", 0.5097, 0.9037, 0.6163], ["Lu", 0.0232, 0.3823, 0.8281], ["O", 0.6017, 0.1681, 0.7906], ["Lu", 0.6226, 0.6586, 0.416], ["O", 0.6936, 0.2721, 0.3708], ["O", 0.0069, 0.3868, 0.3138], ["O", 0.3202, 0.1228, 0.8302], ["O", 0.51, 0.4044, 0.7806], ["Lu", 0.347, 0.5888, 0.6913], ["O", 0.5294, 0.068, 0.4546], ["O", 0.2862, 0.7393, 0.6817], ["Lu", 0.6733, 0.8271, 0.72], ["Lu", 0.4489, 0.4072, 0.3404], ["O", 0.4882, 0.259, 0.3022], ["O", 0.6146, 0.8175, 0.4625], ["Lu", 0.1617, 0.6707, 0.6028], ["O", 0.5526, 0.3811, 0.4232], ["O", 0.1881, 0.5332, 0.4586], ["Lu", 0.6965, 0.173, 0.7045], ["O", 0.2057, 0.6481, 0.3339], ["Lu", 0.6891, 0.6972, 0.5871], ["O", 0.7788, 0.0382, 0.3964], ["Lu", 0.6574, 0.1769, 0.5255], ["Lu", 0.6412, 0.2021, 0.2881], ["Lu", 0.4026, 0.0533, 0.7609], ["O", 0.0014, 0.9805, 0.4683], ["Lu", 0.0217, 0.883, 0.5497], ["O", 0.2805, 0.2013, 0.3853], ["O", 0.5474, 0.9918, 0.8921], ["O", 0.3266, 0.3921, 0.6995], ["Lu", 0.5486, 0.9162, 0.3991], ["O", 0.594, 0.8244, 0.3301], ["Lu", 0.9986, 0.8448, 0.4], ["O", 0.0957, 0.6065, 0.8567], ["O", 0.3056, 0.8571, 0.8043], ["Lu", 0.0223, 0.5762, 0.2843], ["O", 0.9677, 0.8335, 0.8759], ["O", 0.4797, 0.0422, 0.6793], ["O", 0.1991, 0.8735, 0.5831], ["Lu", 0.5812, 0.5938, 0.8244], ["Lu", 0.0746, 0.0266, 0.6987], ["O", 0.6806, 0.3562, 0.7015], ["Lu", 0.1651, 0.1407, 0.3118], ["O", 0.8305, 0.3658, 0.8646], ["O", 0.408, 0.5355, 0.4023], ["Lu", 0.3379, 0.0776, 0.6192], ["O", 0.5417, 0.7225, 0.6446], ["Lu", 0.8697, 0.256, 0.3905], ["O", 0.9745, 0.6651, 0.3498], ["O", 0.6889, 0.9486, 0.8038], ["O", 0.6919, 0.579, 0.6628], ["Lu", 0.2865, 0.8763, 0.3143], ["O", 0.3053, 0.1405, 0.7108], ["O", 0.2558, 0.3547, 0.3006], ["Lu", 0.0337, 0.372, 0.5088], ["Lu", 0.207, 0.4588, 0.3662], ["O", 0.1449, 0.768, 0.2425], ["O", 0.8972, 0.5834, 0.786], ["O", 0.1836, 0.4733, 0.6239], ["Lu", 0.4769, 0.8264, 0.8274], ["O", 0.809, 0.6646, 0.4348], ["O", 0.1366, 0.0626, 0.6094], ["O", 0.6955, 0.9959, 0.6761], ["O", 0.7939, 0.4404, 0.2743], ["O", 0.8693, 0.8795, 0.6808], ["O", 0.0865, 0.8506, 0.7408], ["O", 0.9262, 0.4716, 0.4311], ["O", 0.9186, 0.1495, 0.8691], ["O", 0.6925, 0.0203, 0.5602], ["O", 0.7604, 0.7467, 0.7842], ["O", 0.0674, 0.7643, 0.482], ["Lu", 0.1464, 0.9323, 0.8272], ["Lu", 0.8694, 0.5652, 0.4997], ["O", 0.0678, 0.0597, 0.7922], ["Lu", 0.0171, 0.3663, 0.6857], ["O", 0.9748, 0.9679, 0.3321], ["Lu", 0.2851, 0.2648, 0.7832], ["O", 0.4869, 0.0209, 0.3314], ["Lu", 0.1338, 0.6683, 0.4193], ["Lu", 0.1382, 0.6832, 0.7492], ["O", 0.1476, 0.4985, 0.7537], ["O", 0.3553, 0.7519, 0.557], ["O", 0.0384, 0.1931, 0.6763], ["O", 0.2857, 0.3654, 0.5194], ["Lu", 0.7373, 0.1457, 0.8495], ["Lu", 0.8825, 0.959, 0.8366], ["H", 0.7424, 0.4798, 0.259], ["H", 0.36, 0.127, 0.2773], ["H", 0.9464, 0.3023, 0.2919], ["H", 0.113, 0.8302, 0.2349], ["H", 0.1438, 0.2674, 0.8717], ["H", 0.4949, 0.682, 0.9236], ["H", 0.4845, 0.0234, 0.8989], ["H", 0.1748, 0.6481, 0.8809]]}, "definitions": "The barrier for holes is the channel's valence edge less the insulator's, and that for electrons is the insulator's conduction edge less the channel's. By our own rule, the glass's valence edge passes over one filled level for every 20 anions, which in oxides usually puts it 0.2 to 0.7 eV under the highest, and with nitrogen can put it further. Its conduction edge passes over up to as many empty levels that are spread over fewer than ten atoms.", "run_times": ["r²SCAN and HSE06 on the channel in our DFT code, 2 runs (3 to 12 atoms): 24 to 45 s each on 16 vCPUs (AMD EPYC, Intel Xeon).", "melt, quench and vibrations of the glass with PET-MAD, 6 runs (100 atoms): 776 to 1,995 s each on 4 vCPUs (AMD EPYC, Intel Xeon).", "r²SCAN relaxation of the glass in our DFT code, 6 runs (100 atoms): 135 to 831 s each on 16 vCPUs (AMD EPYC).", "levels of the glass in our DFT code, once with HSE06 and twice with dielectric-dependent PBE0, 6 runs (100 atoms): 531 to 915 s each on 16 vCPUs (AMD EPYC, Intel Xeon).", "melt and quench of the film with PET-MAD, 16 runs (132 atoms): 751 to 2,851 s each on 4 vCPUs (AMD EPYC, Intel Xeon).", "relaxation of the sheet on the film with PET-MAD and D3, 16 runs (168 atoms): 379 to 707 s each on 4 vCPUs (AMD EPYC).", "r²SCAN+rVV10 relaxation of the stack in our DFT code, 16 runs (168 atoms): 121 to 255 s each on 16 vCPUs (AMD EPYC, Intel Xeon)."]}